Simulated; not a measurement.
{"formula": "Nb5GaSb2", "space_group": "I4/mcm", "property": "plasma frequency and Fermi velocity", "method": {"name": "r²SCAN", "program": "The DFT code and BoltzTraP2 26.3.1", "known_error": "In our tests on 28 metals, its plasma frequencies missed the measured ones by 13% in the median and were mostly too high, most of all in the magnets Fe and FeSn, at 1.7 and 2.6 times the measured."}, "notes": ["BoltzTraP2 interpolated the bands from 1188 irreducible k-points. The sums over the Fermi surface are at 300 K, without spin–orbit coupling. The plasma frequency is Drude's, unscreened. All electrons are taken to have one mean free path λ, which isn't calculated. Correlations that make electrons heavier are left out."], "values": {"plasma_frequency_eV": 3.19, "rms_fermi_velocity_1e5_m_per_s": 3.97, "resistivity_times_mean_free_path_1e-16_ohm_m2": 20.5, "lowest_plasma_frequency_eV": 2.95, "highest_plasma_frequency_eV": 3.62, "resistivity_times_mean_free_path_along_best_axis_1e-16_ohm_m2": 16.7, "resistivity_times_mean_free_path_along_worst_axis_1e-16_ohm_m2": 23.1}, "structure": {"cell": {"a": 10.588, "c": 5.213}, "sites": [["Nb", "4b", 0, 0.5, 0.25], ["Nb", "16k", 0.0722, 0.2199, 0], ["Ga", "4a", 0, 0, 0.25], ["Sb", "8h", 0.1685, 0.6685, 0]], "relaxed_in": "r²SCAN", "starting_structure": "a calculated one from the Materials Cloud three-dimensional crystals database, as copied in the data set Massive Atomic Diversity"}, "ground_state": {"method": "r²SCAN", "program": "dft", "energy_above_hull_meV_per_atom": 9, "magnetic_order": "none"}, "notes_on_the_results": {"notes": ["The plasma frequency is 2.95 eV in the ab plane and 3.62 along c, with a root mean square of 3.19. On their own k-mesh, these sums have 0.45 states per eV and atom at the Fermi level.", "The resistivity times λ is 23.1 × 10⁻¹⁶ Ω m² in the ab plane and 16.7 along c, with a harmonic mean of 20.5."]}, "run_times": {"this_property": ["r²SCAN single point with band energies, 10 runs (16 atoms, 160 k-points): from 9 s (bands at 42 k-points) to 43 s (bands at 594 k-points) on 16 vCPUs (AMD EPYC), summing to 5.1 min.", "BoltzTraP2, band interpolation and Boltzmann transport, 5 runs (16 atoms): from 3 s (9 bands, 42 irreducible k-points) to 12 s (12 bands, 1,188 irreducible k-points) on 4 vCPUs, summing to 26 s.", "Together these used 83 vCPU-minutes."]}}